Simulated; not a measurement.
{"formula": "YAl3(BO3)4", "space_group": "R32", "property": "point defect", "of": {"defect": "Mg on Y's site"}, "method": {"name": "DD-RSH-CAM supercell at one k-point, with the atoms held where r²SCAN left them after a search in PBEsol, and corrected for its size", "program": "VASP 6.6.1, with our DFT code for the band gap and the permittivities, and pydefect 0.10.1 for the correction", "known_error": "Four deep acceptors' levels were 0.4 to 1.2 eV deeper than measured."}, "notes": ["Charges from +1 to −1 were calculated, in a supercell of 120 atoms whose images lie 11.0 Å apart. There, at one mean-value k-point, away from Γ, VASP relaxed eight defect structures with PBEsol, and then, with r²SCAN, the best at each charge that the defect held. A relaxation stops, often at its first step in the second functional, once it is predicted to gain under 4 meV more in the first or 8 meV in the second, and that gain is counted. One that runs out of steps may have up to 50 meV left. The size correction (after Kumagai and Oba) uses a static permittivity of 9.8 to 10.9 by axis.", "Only the nearest neighbours are listed, so longer bonds may be left out.", "In our tests on nine oxides of Zn, Cd or main-group metals, DD-RSH-CAM's gap was always wider than the measured one, by 0.7 eV on average. So this gap may be too wide, and levels may lie nearer one edge or both than is given.", "The remaining notes are on the crystal's structure and ground state.", "The gap in r²SCAN is typically 20 to 30% too narrow, by our tests."], "caution": "Some of these results are doubtful; see the notes after them.", "values": {"host_band_gap_eV": 9.64, "stable_charges": [0, -1], "further_charges_may_be_stable": true, "transition_levels": [{"charges": "0/-1", "above_valence_band_eV": 2.15, "below_conduction_band_eV": 7.49}]}, "structure": {"cell": {"a": 9.286, "c": 7.225}, "sites": [["Y", "3a", 0, 0, 0], ["Al", "9d", 0.4442, 0, 0], ["B", "3b", 0, 0, 0.5], ["B", "9e", 0.557, 0, 0.5], ["O", "9e", 0.1488, 0, 0.5], ["O", "9e", 0.4087, 0, 0.5], ["O", "18f", 0.0331, 0.816, 0.1881]], "relaxed_in": "r²SCAN", "starting_structure": "a calculated one from the Materials Project"}, "ground_state": {"method": "r²SCAN", "program": "our DFT code", "energy_above_hull_meV_per_atom": 0, "magnetic_order": "none"}, "notes_on_the_results": {"notes": ["VASP then ran DD-RSH-CAM on three of the defect's structures and on the perfect cell, with the atoms held. Those are the states that were stable in r²SCAN or might become so, and the hybrid hasn't tested any other charge. The valence-band top is the perfect cell's highest level, moved by r²SCAN's step from its k-point to the true top, and the gap of 9.6 eV is DD-RSH-CAM's by our DFT code. DD-RSH-CAM's share of exact exchange falls from 100% at short range to 32% at long range, which is the inverse of the crystal's electronic permittivity, and is half way between at 0.3 Å.", "As the Fermi level rises through the gap, the defect's charge goes from 0 to −1. (0/−1) lies 2.15 eV above the valence-band top and 7.49 eV below the conduction-band bottom. No positive state was found to be stable in the gap (but no starting structure put a second hole into the first one's distortion).", "Counting from the valence-band top, the study from r²SCAN's energies, in HSE06's gap of 7.4 eV, has (0/−1) at 1.33 eV. That puts (0/−1) 6.03 eV below HSE06's conduction-band bottom. That study's energy at a charge of 0 isn't plain r²SCAN's, whose self-interaction tends to spread a carrier. The trapped hole's energy is taken from its orbital, as calculated in the same structure without that carrier.", "At a charge of −1, it has 6 O at 2.24 Å, where Y had 6 O at 2.32 Å. At a charge of 0, with one unpaired electron and 80% of the atoms' spin on one O, it has 5 O at 2.07 to 2.27 Å, where Y had 6 O at 2.32 Å (of which 1 O is now 2.70 Å away), and lies 0.3 Å off the site.", "At a charge of 0, DD-RSH-CAM leaves a force of 1.3 eV/Å, net of any in the perfect cell, on an atom, so that state might gain up to some tenths of an eV by relaxing. With self-interaction taken out, the study in r²SCAN traps a hole 1.33 eV from the valence-band top, at a charge of 0. Methods can differ by half an eV or more on such a carrier, even on one structure."]}, "run_times": {"this_property": ["Our DFT code, r²SCAN DFPT permittivity and Born charges with their ground state (20 atoms, 4×4×4 k-mesh, further k-points of its own for the field's response): 10 s on 16 vCPUs (AMD EPYC).", "Our DFT code, RPA@r²SCAN dielectric matrix at one q-point with its ground state (20 atoms, 4 k-points, 750 empty bands, 150 eV screening cutoff): 21 s on 16 vCPUs (AMD EPYC).", "Our DFT code, DD-RSH-CAM single point (20 atoms, 28 k-points): 16 s on 16 vCPUs (AMD EPYC 9R45).", "Our DFT code, DD-RSH-CAM's screened stand-in single point with band energies (20 atoms, 28 k-points, bands at 4 k-points): 45 s on 16 vCPUs (AMD EPYC).", "Our DFT code, r²SCAN single point (20 atoms, 4×4×4 k-mesh): 9 s on 4 vCPUs (AMD EPYC).", "Our DFT code, HSE06 single point with band energies (20 atoms, 28 k-points, bands at 4 k-points): 42 s on 16 vCPUs (AMD EPYC).", "Our DFT code, r²SCAN single point with band energies (20 atoms, 100 k-points, bands at 4 k-points): 10 s on 4 vCPUs (AMD EPYC).", "Our DFT code, r²SCAN DFPT Γ-point phonons, permittivity and Born charges with their ground state (20 atoms, 4×4×4 k-mesh, further k-points of its own for the field's response): 20 s on 16 vCPUs (AMD EPYC).", "pydefect, finite-size charge corrections, 15 runs: 2 to 4 s each on 4 vCPUs, summing to 36 s.", "Its runs, timed or not, include those on the perfect crystal, and the semilocal search for the defect's structures."]}}